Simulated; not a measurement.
{"formula": "LaPS4", "space_group": "I4_1/acd", "property": "point defect", "of": {"defect": "N on S's site", "site": ["S", "32g", 0.0703, 0.0017, 0.8356]}, "method": {"name": "HSE06 supercell at one k-point, with the atoms held where r²SCAN+rVV10 left them after a search in PBEsol, and corrected for its size", "program": "VASP 6.6.1, with our DFT code for the band gap and the permittivities, and pydefect 0.10.1 for the correction", "known_error": "Only two deep acceptors' levels were checked, which were 0.06 and 0.13 eV deeper than measured; it binds localised holes less deeply than our study in r²SCAN, by up to 2 eV in the widest gaps."}, "notes": ["Only the nearest neighbours are listed, so longer bonds may be left out.", "The remaining notes are on the crystal's structure and ground state.", "The gap in r²SCAN+rVV10 is typically 20 to 30% too narrow, by our tests."], "caution": "Some of these results are doubtful; see the notes after them.", "values": {"host_band_gap_eV": 3.54, "stable_charges": [1, 0, -1], "transition_levels": [{"charges": "+1/0", "above_valence_band_eV": 0.5, "below_conduction_band_eV": 3.03}, {"charges": "0/-1", "above_valence_band_eV": 0.75, "below_conduction_band_eV": 2.78}]}, "structure": {"origin_choice": 2, "cell": {"a": 11.003, "c": 19.516}, "sites": [["La", "8a", 0, 0.25, 0.375], ["La", "8b", 0, 0.25, 0.125], ["P", "16e", 0.0363, 0, 0.25], ["S", "32g", 0.0703, 0.0017, 0.8356], ["S", "32g", 0.095, 0.112, 0.0018]], "relaxed_in": "r²SCAN+rVV10", "starting_structure": "a calculated one from the Materials Project"}, "ground_state": {"method": "r²SCAN+rVV10", "program": "our DFT code", "energy_above_hull_meV_per_atom": 0, "magnetic_order": "none"}, "notes_on_the_results": {"notes": ["Charges from +1 to −1 were calculated, in a supercell of 48 atoms whose images lie 11.0 Å apart. There, at one mean-value k-point, away from Γ, VASP relaxed nine defect structures with PBEsol, and then, with r²SCAN+rVV10, the best at each charge that the defect held. A relaxation stops, often at its first step in the second functional, once it is predicted to gain under 4 meV more in the first or 8 meV in the second, and that gain is counted. One that runs out of steps may have up to 50 meV left. The size correction (after Kumagai and Oba) uses a static permittivity of 9.0 to 10.7 by axis. Of two sites it is on the one that is lowest at a charge of −1, by 0.11 eV in PBEsol. Its other charges were started only there, and on another site its levels may differ.", "VASP then ran HSE06 on four of the defect's structures and on the perfect cell, with the atoms held. Those are the states that were stable in r²SCAN or might become so, and the hybrid hasn't tested any other charge. The valence-band top is the perfect cell's highest level, moved by r²SCAN's step from its k-point to the true top, and the gap of 3.5 eV is HSE06's by our DFT code.", "As the Fermi level rises through the gap, the defect's charge goes from +1 to 0, then −1. (+1/0) lies 0.50 eV above the valence-band top and 3.03 eV below the conduction-band bottom. (0/−1) lies 0.75 eV above the valence-band top and 2.78 eV below the conduction-band bottom.", "Counting from the valence-band top, the study from r²SCAN+rVV10's energies, in the same gap, has (+1/0) unsettled at 0.16 eV; (0/−1) at 0.90 eV. That study's energy at a charge of 0 isn't plain r²SCAN's, whose self-interaction tends to spread a carrier. The trapped hole's energy is taken from its orbital, as calculated in the same structure without that carrier.", "At a charge of −1, it has 1 P at 1.59 Å and 2 La at 2.45 to 2.47 Å, where S had 1 P at 2.04 Å and 2 La at 2.94 to 2.98 Å, and lies 0.6 Å off the site. At a charge of 0, with one unpaired electron and 71% of the atoms' spin on one N, it has 1 P at 1.63 Å and 2 La at 2.67 to 2.70 Å, where S had 1 P at 2.04 Å and 2 La at 2.94 to 2.98 Å, and lies 0.6 Å off the site. At a charge of +1, it has 1 S at 1.66 Å, 1 P at 1.67 Å and 1 La at 2.54 Å, where S had 1 P at 2.04 Å and 2 La at 2.94 to 2.98 Å (of which 1 La is now 3.83 Å away), and lies 0.6 Å off the site, and one S atom has moved 2.1 Å towards the defect's site.", "At a charge of +1, HSE06 leaves a force of 0.7 eV/Å, net of any in the perfect cell, on an atom, so that state might gain up to some tenths of an eV by relaxing. With self-interaction taken out, the study in r²SCAN traps a hole 0.90 eV from the valence-band top, at a charge of 0. Methods can differ by half an eV or more on such a carrier, even on one structure.", "Much of the conduction-band bottom lies on La, whose 4f levels r²SCAN+rVV10 misplaces, so the defect's levels are less sure than usual.", "In the study in r²SCAN, the last hole at a charge of +1 is bound hardly more deeply, if at all, than one that traps itself in the perfect crystal, which gains 0.26 eV with its self-interaction avoided. So it may belong or pass to the host, and that charge may not be stable. HSE06 often makes so wide a gap too narrow, by a few tenths of an eV or, in the widest, by over 2 eV, so levels may lie further from one edge or both than is given, and one just inside the true gap may be missed.", "The remaining notes are on the crystal's structure and ground state.", "Learned potentials relaxed some other structures of this formula and put them higher, and DFT didn't calculate them, so one may still be lower."]}, "run_times": {"this_property": ["Our DFT code, r²SCAN single point (48 atoms, 2×2×2 k-mesh): 24 s on 4 vCPUs (AMD EPYC).", "Our DFT code, r²SCAN single point (48 atoms, 32 k-points): 17 s on 16 vCPUs (AMD EPYC).", "Our DFT code, r²SCAN single point with band energies, 4 runs (48 atoms): from 15 s (2×2×2 k-mesh, bands at 11 k-points) to 32 s (2×2×2 k-mesh, bands at 32 k-points) on 16 vCPUs (AMD EPYC), summing to 81 s.", "Our DFT code, HSE06 single point with band energies (48 atoms, 9 k-points, bands at 2 k-points): 6.1 min on 32 vCPUs (AMD EPYC).", "Our DFT code, r²SCAN DFPT Γ-point phonons, permittivity and Born charges with their ground state (48 atoms, 16 k-points, further k-points of its own for the field's response): 2.8 min on 16 vCPUs (AMD EPYC).", "pydefect, finite-size charge corrections, 19 runs: 2 to 3 s each on 4 vCPUs (AMD EPYC), summing to 43 s.", "Its runs, timed or not, include those on the perfect crystal, and the semilocal search for the defect's structures."]}}